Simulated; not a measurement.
{"formula": "NbMn4Pt", "space_group": "F-43m", "property": "plasma frequency and Fermi velocity", "method": {"name": "r²SCAN", "program": "The DFT code and BoltzTraP2 26.3.1", "known_error": "In our tests on 28 metals, its plasma frequencies missed the measured ones by 13% in the median and were mostly too high, most of all in the magnets Fe and FeSn, at 1.7 and 2.6 times the measured."}, "notes": ["BoltzTraP2 interpolated the bands from 770 irreducible k-points. The sums over the Fermi surface are at 300 K, without spin–orbit coupling, averaged over magnetic domains. The plasma frequency is Drude's, unscreened. All electrons are taken to have one mean free path λ, which isn't calculated. Correlations that make electrons heavier are left out.", "These are the figures of the magnetic order that is given, and can change much with that order.", "The remaining notes are on the crystal's structure and ground state.", "r²SCAN can give a metal moments that are too large, or that the real one lacks, and can choose the wrong order."], "caution": "The crystal's structure or ground state is in some doubt; see the notes after the results.", "values": {"plasma_frequency_eV": 2.23, "rms_fermi_velocity_1e5_m_per_s": 1.74, "resistivity_times_mean_free_path_1e-16_ohm_m2": 18.8}, "structure": {"cell": {"a": 6.938}, "sites": [["Nb", "4a", 0, 0, 0], ["Mn", "16e", 0.6236, 0.6236, 0.6236], ["Pt", "4c", 0.25, 0.25, 0.25]], "relaxed_in": "r²SCAN", "starting_structure": "a calculated one from the Alexandria database"}, "ground_state": {"method": "r²SCAN", "program": "dft", "energy_above_hull_meV_per_atom": 201, "magnetic_order": "antiferromagnetic"}, "notes_on_the_results": {"notes": ["On their own k-mesh, these sums have 0.87 states per eV and atom at the Fermi level.", "The remaining notes are on the crystal's structure and ground state.", "In its magnetic order, a distortion strains the crystal by up to 0.9% and shifts atoms by up to 0.04 Å, which is averaged out in the structure that is given."]}, "run_times": {"this_property": ["r²SCAN single point with band energies, 8 runs (12 atoms, 490 k-points, spin-polarised): from 29 s (bands at 60 k-points) to 68 s (bands at 320 k-points) on 16 vCPUs (AMD EPYC), summing to 7.2 min.", "BoltzTraP2, band interpolation and Boltzmann transport, 4 runs (12 atoms, 14 bands): from 4 s (60 irreducible k-points) to 11 s (770 irreducible k-points) on 4 vCPUs (AMD EPYC), summing to 24 s.", "Together these used 1.9 vCPU-hours."]}}